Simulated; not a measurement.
{"formula": "HfVF6", "space_group": "Fm-3m", "property": "dielectric response", "method": {"name": "r²SCAN+U (U = 1 eV on V) finite displacements for the vibrations and the Born charges, by forces and Berry phases, and HSE06 perturbation theory for the electronic permittivity, at 0 K, in its magnetic order and averaged over that order's domains", "program": "dft", "known_error": "In our tests of this method on magnetic insulators in which HSE06 gave a value, most of them with a U, the electronic permittivity was typically 5% from the measured one (12 crystals, whose mean errors reached 10%), and the static one typically 7% (15, many measured at room temperature, whose mean errors reached 21%)."}, "notes": ["Perturbation theory here doesn't take r²SCAN with spin, so the electronic permittivity is HSE06's, on the same structure.", "The indices and the reflectance, at normal incidence, hold well below the gap and above the vibrations, and the polarisability is by Clausius and Mossotti's relation.", "Tensors have x along a and y in the plane of a and b, and a Born tensor is that of the atom at its site's listed position, with a row for each direction of the field.", "The listed frequencies are harmonic, at Γ and transverse, with each degenerate set given once, and a negative one is imaginary. Stability away from Γ wasn't calculated.", "The values leave out spin–orbit coupling.", "The remaining notes are on the crystal's structure and ground state.", "In our tests on five chlorides and bromides, the gap in r²SCAN with a U was up to 1.5 eV too narrow. We have tested no fluoride, whose gap may be several eV too narrow.", "r²SCAN+U can choose the wrong magnetic order, or give one to a crystal that really has none."], "caution": "Some of these results are doubtful; see the notes after them.", "values": {"static_permittivity": 4.34, "electronic_permittivity": 2.07, "ionic_permittivity": 2.26, "refractive_index": 1.44, "principal_refractive_indices": [1.44, 1.44, 1.44], "birefringence": 0.0, "reflectance_below_the_gap": 0.033, "electronic_polarisability_Å3_per_formula_unit": 8.5, "static_permittivity_tensor": [[4.34, 0, 0], [0, 4.34, 0], [0, 0, 4.34]], "electronic_permittivity_tensor": [[2.07, 0, 0], [0, 2.07, 0], [0, 0, 2.07]], "born_charges_e": [{"site": "Hf", "mean": 4.77}, {"site": "V", "mean": 2.24}, {"site": "F", "mean": -1.17, "tensor": [[-2.37, 0, 0], [0, -0.57, 0], [0, 0, -0.57]]}], "infrared_active_frequencies_cm-1": [199, 292, 515], "permittivity_that_each_adds": [1.18, 0.07, 1.01], "other_optical_frequencies_cm-1": [-14, 153, 238, 546, 659], "highest_polar_longitudinal_frequency_cm-1": 637}, "structure": {"cell": {"a": 8.143}, "sites": [["Hf", "4a", 0, 0, 0], ["V", "4b", 0.5, 0.5, 0.5], ["F", "24e", 0.2456, 0, 0]], "relaxed_in": "r²SCAN+U (U = 1 eV on V)", "starting_structure": "a measured one from the Crystallography Open Database"}, "ground_state": {"method": "r²SCAN+U", "program": "dft", "energy_above_hull_meV_per_atom": 0, "magnetic_order": "antiferromagnetic"}, "notes_on_the_results": {"notes": ["Of the 2.26 that the ions add to the mean permittivity, 1.18 comes from the vibration at 199 cm⁻¹ (kinetic energy 75% F and 24% Hf) and 1.01 from that at 515 cm⁻¹ (88% F).", "The lowest optical vibration's kinetic energy is 100% F, and the highest one's 100% F.", "The lowest frequency is too near zero to tell whether the crystal would distort, since for such a vibration a real one under 29 cm⁻¹ can't be told from an imaginary one.", "The structure's symmetry forbids piezoelectricity.", "For comparison, the crystal was relaxed again and calculated wholly in PBEsol, with a U of 2.4 eV on V. Its volume there is 0.5% smaller. That gives a mean electronic permittivity of 2.35 and a static one of 4.66, with the lowest vibration at 26 cm⁻¹. That relaxation, and any run in PBEsol with phonons or Berry phases, count in this record's times, but not in its values."]}, "run_times": {"this_property": ["r²SCAN+U finite-difference Γ-point phonons with their ground state (16 atoms, 36 k-points, spin-polarised): 4.3 min on 16 vCPUs (AMD EPYC).", "r²SCAN+U single point with Berry-phase polarisation, 10 runs (16 atoms, 48 k-points, spin-polarised): 54 s to 1.8 min each on 4 vCPUs (AMD EPYC), summing to 14 min.", "r²SCAN+U single point with Berry-phase polarisation (16 atoms, 48 k-points, spin-polarised): 50 s on 16 vCPUs (AMD EPYC).", "HSE06 single point (16 atoms, 8 k-points, spin-polarised): 12 s on 16 vCPUs (AMD EPYC).", "HSE06 DFPT permittivity and Born charges with their ground state (16 atoms, 8 k-points, spin-polarised): 3.2 min on 16 vCPUs (AMD EPYC).", "PBEsol+U single point, 2 runs (16 atoms, spin-polarised): 9 s (36 k-points) and 14 s (150 k-points) on 4 vCPUs (AMD EPYC).", "PBEsol+U relaxation (16 atoms, 36 k-points, spin-polarised, 4 steps): 12 s on 4 vCPUs (AMD EPYC).", "PBEsol+U single point with band energies, 2 runs (16 atoms, 150 k-points, spin-polarised): 9 s (bands at 56 k-points) and 10 s (bands at 65 k-points) on 16 vCPUs (AMD EPYC).", "PBEsol+U DFPT Γ-point phonons, permittivity and Born charges with their ground state (16 atoms, 36 k-points, spin-polarised): 3.9 min on 16 vCPUs (AMD EPYC).", "Together these used 4.4 vCPU-hours."]}}